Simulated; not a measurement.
{"formula": "Ru2VGe", "space_group": "Fm-3m", "property": "magnetic ground state among collinear orders", "method": {"name": "r²SCAN", "program": "dft", "known_error": "On metals of V to Ni other than oxides and halides in our tests, it told rightly whether a magnet has a net moment or is an antiferromagnet in 82 of 96, made strong magnets' net moments 14% too large on average, and gave moments to 13 of 22 that have no magnetic order. Its competing phases and elements may have used one too. Put on one zero, their energies agreed within 0.13 meV per atom in nine of ten, but about one magnetic run in fifty ended in another state."}, "notes": ["The moments are spins alone, and a site's is that within a sphere whose radius is about 0.4 of its atom's shortest bond.", "The polarisation is averaged over about 0.1 eV.", "Moments that are too large can reverse the polarisation's sign, as they do in iron.", "In our tests r²SCAN made most magnetic metals' net moments too large, a few by over half. A weak moment can be several times too large, and even a large one may not be real."], "caution": "Some of these results are doubtful; see the notes after them.", "structure": {"cell": {"a": 5.983}, "sites": [["Ru", "8c", 0.25, 0.25, 0.25], ["V", "4a", 0, 0, 0], ["Ge", "4b", 0.5, 0.5, 0.5]], "relaxed_in": "r²SCAN", "starting_structure": "a calculated one from the Materials Project"}, "values": {"magnetic_order": "ferromagnetic", "kind_of_order_is_decided_in_this_method": false, "net_moment_μB_per_formula_unit": 1.0, "magnetisation_T": 0.22, "site_moments_μB": {"Ru": -0.08, "V": 1.04}, "spin_polarisation_at_fermi_level_percent": 98, "list_of_orders": [{"order": "parallel spins", "energy_meV_per_magnetic_atom": 0}, {"order": "spins opposed in 2/3 of the V–V pairs at 4.23 Å and none at 5.98 Å", "energy_meV_per_magnetic_atom": 4.2}, {"order": "spins opposed in 2/3 of the V–V pairs at 4.23 Å and 1/3 at 5.98 Å", "energy_meV_per_magnetic_atom": 15.4}, {"order": "spins opposed in half of the V–V pairs at 4.23 Å and all at 5.98 Å", "energy_meV_per_magnetic_atom": 46}]}, "ground_state": {"method": "r²SCAN", "program": "dft", "energy_above_hull_meV_per_atom": 0}, "notes_on_the_results": {"notes": ["By their coarse meshes of k-points, the list's energies can be several meV off.", "The magnetic order is undecided, since the lowest states are too close to rank with confidence. One of them has opposed spins and no net moment, and the values are for another.", "This is the lowest state found from five collinear starts. The list's distances and energies, per V, are from rougher runs with fewer k-points, on the structure relaxed from parallel spins. With the two compared states relaxed and with the full k-points, the best other state lies 3.9 meV per V higher. The list leaves out the state without moments, which lies at +235.", "It isn't a half-metal: the minority spin has a gap of 0.30 eV, but the Fermi level lies 0.13 eV below it."]}}